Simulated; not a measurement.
{"formula": "SiO2", "space_group": "R-3", "property": "band gap under pressure", "method": {"name": "r²SCAN, from cells of slightly less and more volume with the shape and atoms relaxed, at 0 K", "program": "dft", "known_error": "In our tests of r²SCAN on nine mostly stiff crystals without moments, the gap's dE/d ln V was on average 1.0 eV from the measured one and its dE/dP 7 meV per GPa, though a soft crystal's error per GPa can be many times that."}, "notes": ["The remaining notes are on the crystal's structure and ground state.", "The gap in r²SCAN is typically 20 to 30% too narrow, by our tests."], "caution": "The crystal's structure or ground state is in some doubt; see the notes after the results.", "structure": {"cell": {"a": 12.51, "c": 7.118}, "sites": [["Si", "18f", 0.0186, 0.2512, 0.036], ["O", "18f", 0.022, 0.7268, 0.7597], ["O", "18f", 0.0946, 0.8673, 0.0637]], "relaxed_in": "r²SCAN", "starting_structure": "a calculated one from the Materials Project"}, "values": {"gap_slope_with_pressure_meV_per_GPa": 164, "gap_slope_with_log_volume_eV": -1.11, "least_direct_gap_slope_with_log_volume_eV": -2.3, "hydrostatic_bulk_modulus_GPa": 6.7}, "measured": ["Measured on SiO2 (rutile type, P42/mnm): bulk modulus 306 GPa (single crystal, Brillouin scattering).", "Measured on SiO2 (amorphous, fused quartz): bulk modulus 36.5 GPa (approximate).", "Measured on SiO2 (rutile-type (stishovite), P42/mnm): bulk modulus 302 GPa (ultrasonic interferometry)."], "ground_state": {"method": "r²SCAN", "program": "dft", "energy_above_hull_meV_per_atom": 16, "band_gap_eV": 6.44, "magnetic_order": "none"}, "notes_on_the_results": {"notes": ["With 2% less and more volume (steps of 0.02 in ln V), and the shape and atoms relaxed, the pressure changes by +0.14 and −0.12 GPa, which is a bulk modulus of 6.7 GPa. Each 1% of volume changes a by 0.16% and c by 0.68%.", "The r²SCAN gap changes by +23 meV when squeezed and by −21 meV when stretched, so dE/d ln V is −1.11 eV and dE/dP is 164.4 meV per GPa.", "The least direct gap changes by +44 meV when squeezed and by −48 meV when stretched, so its dE/d ln V is −2.30 eV and its dE/dP is 342.1 meV per GPa.", "The remaining notes are on the crystal's structure and ground state.", "The crystal lies 16 meV per atom above another structure of this formula, a measured one (COD 9005017) in space group P3_221."]}, "run_times": {"this_property": ["r²SCAN relaxation in a fixed cell, 5 runs (18 atoms, 135 k-points): from 8 s (4 steps) to 16 s (5 steps) on 16 vCPUs (AMD EPYC), summing to 58 s.", "r²SCAN single point with band energies, 3 runs (18 atoms, bands at 15 k-points): from 8 s (28 k-points) to 14 s (32 k-points) on 4 vCPUs (AMD EPYC), summing to 35 s.", "Together these used 18 vCPU-minutes."]}}